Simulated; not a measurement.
{"formula": "Cu3PS4", "space_group": "Pmn2_1", "property": "relaxed structure and ground state", "method": {"name": "r²SCAN-L", "program": "VASP 6.6.1", "in_general": "The crystal is relaxed with density functional theory in VASP, a plane-wave PAW code, using r²SCAN-L, a meta-GGA functional that takes the density's Laplacian in place of the orbitals' kinetic energy, with spin. DFT starts from a learned potential's guess (PET-MAD or PET-OMat) where that lies near the starting structure, and from the starting structure too where the guess goes far. A few collinear magnetic orders are tried wherever a moment survives, and the relaxation keeps the starting symmetry unless such an order lowers it. All this is at 0 K, for perfectly ordered crystals, without zero-point energy, spin–orbit coupling, a Hubbard U or long-range dispersion forces. VASP gives the energies, forces and stresses, and our own optimiser moves the atoms and the cell, with the stress corrected for the finite cutoff. With moments it converges badly in VASP at these settings. In our tests on 16 small magnets a tenth of its runs failed, and only four crystals had a result after four or more hours on 16 CPUs. Four elements that it doesn't take here converged in it to energies that seem too low by over 0.1 eV per atom, and a compound could do the same.", "caveats": ["In our tests this functional took one or more elements, which it isn't run on, to energies that seem too low by over 0.1 eV per atom. A compound could do the same."]}, "values": {"volume_Å3_per_atom": 17.34, "density_g_per_cm3": 4.19, "formation_energy_eV_per_atom": -0.327, "band_gap_eV": 1.15, "least_direct_gap_eV": 1.17, "magnetic_order": "none"}, "structure": {"cell": {"a": 7.248, "b": 6.315, "c": 6.063}, "sites": [["Cu", "2a", 0, 0.1501, 0], ["Cu", "4b", 0.2481, 0.3267, 0.4914], ["P", "2a", 0, 0.8266, 0.5028], ["S", "2a", 0, 0.1363, 0.6225], ["S", "2a", 0, 0.8206, 0.1587], ["S", "4b", 0.2372, 0.669, 0.6178]], "relaxed_in": "r²SCAN-L", "starting_structure": "a measured one from the Crystallography Open Database", "before_relaxation": {"space_group": "Pmn2_1", "cell": {"a": 7.282, "b": 6.339, "c": 6.075}, "sites": [["Cu", "2a", 0, 0.1475, 0], ["Cu", "4b", 0.2456, 0.3216, 0.489], ["P", "2a", 0, 0.8234, 0.5016], ["S", "2a", 0, 0.1281, 0.6193], ["S", "2a", 0, 0.8175, 0.1601], ["S", "4b", 0.233, 0.668, 0.6119]]}}, "measured": ["Measured at an unlisted temperature: a = 7.282 Å, b = 6.339 Å and c = 6.075 Å (Zeitschrift für Kristallographie 217, 51, 2002; COD 8104123). The relaxed volume is 1.0% smaller. In the measured cell, the relaxed fractional coordinates put every atom within 0.06 Å of its measured place."], "notes_on_the_results": {"notes": ["Relaxed Cu₃PS₄: space group Pmn2_1, 16 atoms in the primitive cell, 17.34 Å³ per atom, 4.19 g/cm³", "Neighbours: Cu1 has 4 S (2 at 2.29 and 2 at 2.33 Å) [CuS₄ tetrahedron]. Cu2 has 4 S (1 at 2.27, 2 at 2.29 and 1 at 2.30 Å) [CuS₄ tetrahedron, angles 105 to 114°]. P has 4 S (2 at 2.09 and 2 at 2.11 Å). S1 has 1 P at 2.09 Å and 3 Cu (1 at 2.29 and 2 at 2.30 Å). S2 has 1 P at 2.09 Å and 3 Cu at 2.29 Å. S3 has 1 P at 2.11 Å and 3 Cu (1 at 2.27, 1 at 2.29 and 1 at 2.33 Å). The shortest Cu–Cu distance is 3.52 Å.", "Formation energy: −0.327 eV per atom, from fcc Cu (space group Fm-3m), black P (space group Cmce; measured enthalpies usually start from red P or else from white P, which lies higher) and orthorhombic S₈ (space group Fddd).", "Magnetism: no moments survive from a start with parallel spins.", "Band gap (r²SCAN-L): 1.15 eV, indirect, from the zone-boundary point k = (0, 0.5, 0) to Γ. The least direct gap is 1.17 eV, at Γ. Here k is in the reciprocal axes of the conventional cell."]}, "run_times": {"this_calculation": ["VASP, r²SCAN-L single point (16 atoms, 3×3×3 k-mesh, spin-polarised, light settings): 3.2 min on 4 vCPUs (Intel Xeon).", "VASP, r²SCAN-L single point (16 atoms, 72 k-points): 3.0 min on 16 vCPUs (AMD EPYC).", "The learned potential PET-OMat, finite-difference Hessian to precondition DFT's relaxation (16 atoms): 12 s on 4 vCPUs (Intel Xeon).", "VASP, r²SCAN-L relaxation (16 atoms, 3×3×3 k-mesh, 5 steps): 3.5 min on 16 vCPUs (AMD EPYC).", "VASP, r²SCAN-L single point with band energies (16 atoms, 36 k-points, bands at 94 k-points): 4.6 min on 16 vCPUs (AMD EPYC).", "Together these used 3.2 vCPU-hours."]}}